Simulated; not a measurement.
{"formula": "Sm(IO3)3", "space_group": "P2_1/c", "property": "point defect", "of": {"defect": "interstitial O"}, "method": {"name": "HSE06 supercell at one k-point, with the atoms held where r²SCAN left them after a search in PBEsol, and corrected for its size", "program": "VASP 6.6.1, with our DFT code for the band gap and the permittivities, and pydefect 0.10.1 for the correction"}, "notes": ["Charges from +2 to −2 were calculated, in a supercell of 104 atoms whose images lie 11.2 Å apart. There, at one mean-value k-point, away from Γ, VASP relaxed 18 defect structures with PBEsol, and then, with r²SCAN, the best at each charge that the defect held. A relaxation stops, often at its first step in the second functional, once it is predicted to gain under 4 meV more in the first or 8 meV in the second, and that gain is counted. One that runs out of steps may have up to 50 meV left. The size correction (after Kumagai and Oba) uses a static permittivity of 7.9 to 9.7 by axis.", "Each charge's spin was chosen at a k-point that splits degenerate levels, and in PBEsol unless another came close there, so a higher one may be the true one. Only its likeliest places were calculated, so a lower one may have been missed. Only the nearest neighbours are listed, so longer bonds may be left out.", "The remaining notes are on the crystal's structure and ground state.", "Sm is calculated as trivalent, with its 4f electrons held in the core, so their moment and levels are left out. Its PAW file is pslibrary's, regenerated with an added f projector that was set by agreement with VASP.", "Sm's empty 4f level may really lie below the conduction band, and narrow the gap.", "The gap in r²SCAN is usually too narrow, unless a real 4f level lies inside it.", "The ground state's values with spin–orbit coupling are our DFT code's without it, plus the changes that VASP finds in r²SCAN, since our DFT code can't add it with our PAW files that hold 4f electrons in the core."], "caution": "Some of these results are doubtful; see the notes after them.", "structure": {"cell": {"a": 7.205, "b": 8.596, "c": 13.499, "beta": 99.6}, "sites": [["Sm", "4e", 0.1736, 0.2433, 0.1444], ["I", "4e", 0.1692, 0.7061, 0.112], ["I", "4e", 0.2681, 0.0223, 0.8904], ["I", "4e", 0.3282, 0.544, 0.8578], ["O", "4e", 0.0224, 0.5232, 0.3873], ["O", "4e", 0.0283, 0.1691, 0.4864], ["O", "4e", 0.1478, 0.6919, 0.825], ["O", "4e", 0.1586, 0.5274, 0.1824], ["O", "4e", 0.233, 0.2086, 0.8256], ["O", "4e", 0.3207, 0.0792, 0.0205], ["O", "4e", 0.338, 0.0285, 0.2327], ["O", "4e", 0.3627, 0.6641, 0.0466], ["O", "4e", 0.4745, 0.1727, 0.6354]], "relaxed_in": "r²SCAN", "starting_structure": "a calculated one from the Materials Project"}, "values": {"host_band_gap_eV": 4.99, "stable_charges": [2, 0, -2], "further_charges_may_be_stable": true, "transition_levels": [{"charges": "+2/0", "above_valence_band_eV": 1.63, "below_conduction_band_eV": 3.36}, {"charges": "0/-2", "above_valence_band_eV": 2.78, "below_conduction_band_eV": 2.21}]}, "ground_state": {"method": "r²SCAN", "program": "our DFT code", "energy_above_hull_meV_per_atom": 6, "magnetic_order_without_4f_moments": "none"}, "notes_on_the_results": {"notes": ["VASP then ran HSE06 on five of the defect's structures and on the perfect cell, with the atoms held. Those are the states that were stable in r²SCAN or might become so, and the hybrid hasn't tested any other charge. The valence-band top is the perfect cell's highest level, moved by r²SCAN's step from its k-point to the true top, and the gap of 5.0 eV is HSE06's by our DFT code. These values leave out spin–orbit coupling, which narrows the ground state's gap by 0.04 eV. The 4f electrons of Sm are held in the core, so any band edge, level or trapping that they would bring is left out.", "As the Fermi level rises through the gap, the defect's charge goes from +2 to 0, then −2. (+2/0) lies 1.63 eV above the valence-band top and 3.36 eV below the conduction-band bottom. It takes more than one electron at once (negative U), and there the charge +1 lies 0.14 eV higher. (0/−2) lies 2.78 eV above the valence-band top and 2.21 eV below the conduction-band bottom. It takes more than one electron at once, but there the charge −1 lies 0.08 eV higher, so near that a negative U isn't shown.", "Counting from the valence-band top, the study from r²SCAN's energies, in the same gap, has (+2/0) at 1.52 eV; (0/−2) at 2.64 eV.", "At a charge of −2, it has 2 I at 2.15 Å and 2 O at 2.49 to 2.56 Å, and 2 O atoms have moved 0.7 to 0.8 Å away from it. At a charge of 0, it has 1 O at 1.40 Å, and one O atom has moved 0.7 Å away from it. At a charge of +2, with two unpaired electrons and 96% of the atoms' spin on two O, it has 1 O at 1.24 Å, and one I atom has moved 1.1 Å away from it.", "At a charge of +2, HSE06 leaves a force of 2.2 eV/Å, net of any in the perfect cell, on an atom, so that state might gain up to some tenths of an eV by relaxing.", "HSE06 often makes so wide a gap too narrow, by a few tenths of an eV or, in the widest, by over 2 eV, so levels may lie further from one edge or both than is given, and one just inside the true gap may be missed.", "The remaining notes are on the crystal's structure and ground state.", "The crystal lies 6 meV per atom above another structure of this formula, one built by analogy with a form of PrI₃O₉, in space group P2_1/c too but with its atoms arranged differently."], "on_the_method": {"known_error": "This sort of defect wasn't checked systematically, but donors' levels deeper than 0.1 eV were 0.3 eV from measured ones on average, and anion vacancies' 0.5 eV."}}, "run_times": {"this_property": ["Our DFT code, r²SCAN single point (52 atoms, 18 k-points): 10 s on 16 vCPUs (AMD EPYC).", "Our DFT code, HSE06 single point with band energies (52 atoms, 8 k-points, bands at 1 k-point): 6.9 min on 32 vCPUs (Intel Xeon).", "Our DFT code, r²SCAN single point with band energies (52 atoms, 24 k-points, bands at 4 k-points): 12 s on 16 vCPUs (AMD EPYC).", "Our DFT code, r²SCAN DFPT Γ-point phonons, permittivity and Born charges with their ground state (52 atoms, 18 k-points): 83 min on 16 vCPUs (AMD EPYC).", "pydefect, finite-size charge corrections, 21 runs: 1 to 4 s each on 4 vCPUs, summing to 46 s.", "Its runs, timed or not, include those on the perfect crystal, and the semilocal search for the defect's structures."]}}